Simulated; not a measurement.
{"material": "amorphous Al₂Mg₂O₅ on Ge", "family": "amorphous insulators on silicon, germanium and other cubic channels", "design": {"channel": "Ge", "host": "Mg", "guest": "Al", "share": 0.5, "nitrogen": 0}, "what": "one cell of amorphous Al₂Mg₂O₅", "formula": "Al28Mg28O70", "method": "Quenched from the melt with the learned potential PET-MAD, which also gave the vibrations, and relaxed with its cell in r²SCAN (our DFT code). The gap with vibrations is from one snapshot, so its difference from the gap at rest is noisy. A gap is at Γ. It passes over one filled level for every 20 anions, and up to as many empty ones that are spread over fewer than ten atoms. The optical permittivity is from r²SCAN in VASP.", "check_against_measurements": {"summary": "This method failed its check, against internal photoemission from one group on 12 channels and photoemission from seven groups on silicon. Between channels, a change in the insulator's conduction edge over the channel's valence edge was 0.68 eV off (root mean square), where 0.5 was allowed and predicting no change gives 0.70. A change of insulator was 0.69 eV off for electrons, against 0.64, and 0.87 for holes, against 0.92. Without silica, both were about twice as far off as predicting no change. Against internal photoemission, the conduction edges of insulators other than silica lay 0.5 eV too low on silicon, on average, and 0.5 eV too high on germanium. Barriers for holes were 0.7 eV too high on average, and Al₂O₃'s and HfO₂'s on silicon 0.9 to 2.3 eV too high. Nine of the alloy channels weren't compared, SiGe among them. The channel's gap, which the barrier for electrons subtracts, is unchecked, as are the density, the permittivity and the bonds.", "properties": {}}, "caveats": ["By our own rule, a cell is partly crystallised if its cations' strongest Bragg peak is over half a perfect crystal's. Glassy ones have 0.15 to 0.4 of it, and some lie between.", "The hybrid's gaps of these glasses can miss those of real films by about 2 eV either way. Silica's is 9.9 eV against a measured 8.9 (Afanas'ev and Stesmans, 2000)."], "quench_ps": 14.7, "partly_crystallised": false, "density_g_cm3": 3.012, "optical_permittivity_zz": 2.799, "gap_ev": {"r2scan": 3.921, "hse06": 4.952, "dielectric_dependent_pbe0": 6.742, "dielectric_dependent_pbe0_with_vibrations": 6.346}, "cations": {"Al": {"anions_around": 4.321, "median_bond_angstrom": 1.785}, "Mg": {"anions_around": 4.857, "median_bond_angstrom": 2.042}}, "largest_force_left_ev_angstrom": 0.015, "structure_from_learned_potential": {"lattice_angstrom": [[11.236, 0.0, 0.0], [0.0, 11.236, 0.0], [0.0, 0.0, 11.236]], "sites_fractional": [["Mg", 0.6018, 0.2035, 0.2902], ["O", 0.4278, 0.2118, 0.2587], ["Mg", 0.2147, 0.2268, 0.0839], ["O", 0.4076, 0.5117, 0.82], ["Al", 0.7821, 0.9725, 0.8637], ["Mg", 0.4332, 0.3884, 0.251], ["Mg", 0.839, 0.0303, 0.1591], ["Al", 0.3793, 0.0652, 0.2339], ["Al", 0.3512, 0.51, 0.4864], ["O", 0.2501, 0.6328, 0.4792], ["O", 0.8461, 0.5765, 0.3448], ["O", 0.3443, 0.8694, 0.588], ["Mg", 0.5915, 0.5885, 0.1373], ["Al", 0.7568, 0.8139, 0.0446], ["O", 0.0452, 0.1755, 0.1051], ["Al", 0.8167, 0.3974, 0.8796], ["O", 0.4848, 0.2715, 0.7663], ["Mg", 0.5516, 0.8288, 0.2016], ["O", 0.2263, 0.6667, 0.2192], ["Al", 0.3705, 0.1889, 0.8444], ["O", 0.7681, 0.702, 0.6692], ["O", 0.8416, 0.5568, 0.8793], ["O", 0.3967, 0.8431, 0.9655], ["Al", 0.8501, 0.1577, 0.3876], ["O", 0.3373, 0.4212, 0.6192], ["O", 0.9264, 0.1688, 0.5245], ["Al", 0.2041, 0.3553, 0.6787], ["O", 0.765, 0.1288, 0.8547], ["O", 0.6713, 0.3424, 0.9118], ["O", 0.069, 0.4693, 0.3693], ["O", 0.7949, 0.9553, 0.6955], ["Al", 0.3247, 0.7176, 0.5946], ["Mg", 0.5929, 0.6528, 0.6665], ["O", 0.4407, 0.7903, 0.3625], ["O", 0.6391, 0.6955, 0.2784], ["O", 0.4418, 0.685, 0.1502], ["Al", 0.8493, 0.6948, 0.8025], ["Mg", 0.1692, 0.5224, 0.1145], ["O", 0.5223, 0.042, 0.6075], ["O", 0.3098, 0.0385, 0.8266], ["O", 0.4466, 0.5499, 0.3589], ["O", 0.2413, 0.6989, 0.7289], ["Al", 0.9869, 0.5713, 0.2826], ["O", 0.541, 0.7953, 0.7696], ["Mg", 0.9526, 0.1614, 0.9442], ["Mg", 0.9582, 0.323, 0.14], ["O", 0.6098, 0.4599, 0.6685], ["O", 0.3102, 0.3793, 0.4007], ["Mg", 0.3071, 0.7224, 0.0492], ["O", 0.3177, 0.2768, 0.9617], ["Mg", 0.4356, 0.9403, 0.7251], ["O", 0.6958, 0.2202, 0.667], ["Al", 0.7461, 0.846, 0.5927], ["O", 0.4481, 0.6248, 0.574], ["Al", 0.4663, 0.4147, 0.712], ["Al", 0.1312, 0.7959, 0.2243], ["Mg", 0.2665, 0.9568, 0.9814], ["O", 0.1153, 0.9155, 0.8157], ["O", 0.1556, 0.0637, 0.5853], ["O", 0.2449, 0.2214, 0.7395], ["O", 0.632, 0.7182, 0.0163], ["O", 0.0163, 0.1325, 0.7851], ["O", 0.7423, 0.4637, 0.1188], ["Al", 0.3703, 0.6709, 0.2873], ["Al", 0.8171, 0.6292, 0.5015], ["O", 0.0004, 0.5065, 0.1426], ["O", 0.5183, 0.1272, 0.9175], ["Al", 0.6428, 0.3477, 0.0734], ["Mg", 0.8638, 0.1303, 0.6925], ["O", 0.8284, 0.8162, 0.8948], ["O", 0.7301, 0.8971, 0.1792], ["O", 0.5068, 0.43, 0.0904], ["Mg", 0.0976, 0.0751, 0.2434], ["Mg", 0.0827, 0.6548, 0.4872], ["O", 0.8389, 0.7927, 0.4666], ["Al", 0.1737, 0.3565, 0.3325], ["Al", 0.1598, 0.0747, 0.7494], ["Al", 0.1087, 0.7952, 0.7162], ["O", 0.1395, 0.2039, 0.3692], ["O", 0.1457, 0.8336, 0.0702], ["O", 0.8717, 0.7268, 0.1112], ["O", 0.1497, 0.4707, 0.7681], ["Mg", 0.5994, 0.4309, 0.4589], ["O", 0.1387, 0.9177, 0.3238], ["O", 0.6968, 0.127, 0.4193], ["Al", 0.7365, 0.3705, 0.6393], ["Mg", 0.3709, 0.2119, 0.4318], ["O", 0.8752, 0.2825, 0.292], ["Al", 0.5822, 0.0633, 0.0442], ["Mg", 0.8014, 0.7535, 0.2778], ["O", 0.6498, 0.9378, 0.9601], ["O", 0.8619, 0.3847, 0.729], ["O", 0.8934, 0.9962, 0.9955], ["Mg", 0.9886, 0.517, 0.7315], ["O", 0.6086, 0.3749, 0.2938], ["O", 0.0031, 0.6961, 0.7778], ["O", 0.0228, 0.7213, 0.3174], ["O", 0.7759, 0.3888, 0.4918], ["O", 0.0909, 0.817, 0.5599], ["O", 0.9506, 0.5662, 0.5635], ["O", 0.2529, 0.5737, 0.9764], ["O", 0.9226, 0.0336, 0.3141], ["Al", 0.605, 0.1582, 0.5512], ["Al", 0.542, 0.8096, 0.9225], ["Al", 0.0826, 0.1822, 0.5183], ["O", 0.5177, 0.2759, 0.4988], ["Mg", 0.4743, 0.9277, 0.4808], ["O", 0.2577, 0.062, 0.1357], ["O", 0.0965, 0.3296, 0.57], ["O", 0.6612, 0.1857, 0.1175], ["O", 0.3607, 0.0343, 0.3897], ["O", 0.6099, 0.8217, 0.5188], ["O", 0.219, 0.3736, 0.1827], ["O", 0.6632, 0.5957, 0.4922], ["Al", 0.6263, 0.21, 0.8263], ["Al", 0.2599, 0.5696, 0.819], ["O", 0.913, 0.3305, 0.9753], ["Mg", 0.986, 0.8843, 0.4206], ["Al", 0.5664, 0.697, 0.4206], ["Mg", 0.0083, 0.8637, 0.956], ["Mg", 0.2275, 0.9445, 0.4797], ["Mg", 0.8647, 0.5667, 0.0527], ["Mg", 0.7698, 0.4241, 0.2967], ["Mg", 0.3847, 0.4329, 0.9737], ["Mg", 0.9527, 0.4002, 0.4926], ["O", 0.5, 0.9948, 0.1611]]}, "structure_after_r2scan": {"lattice_angstrom": [[11.409, -0.051, 0.119], [-0.051, 11.115, -0.038], [0.119, -0.038, 11.116]], "sites_fractional": [["Mg", 0.5994, 0.2007, 0.2951], ["O", 0.4286, 0.2101, 0.2599], ["Mg", 0.2187, 0.2268, 0.0854], ["O", 0.4071, 0.517, 0.8208], ["Al", 0.7831, 0.9762, 0.8596], ["Mg", 0.4309, 0.3857, 0.2491], ["Mg", 0.8285, 0.0384, 0.161], ["Al", 0.3776, 0.0633, 0.2346], ["Al", 0.3505, 0.5064, 0.4872], ["O", 0.2483, 0.6262, 0.4887], ["O", 0.8455, 0.5777, 0.3412], ["O", 0.3431, 0.8691, 0.5905], ["Mg", 0.595, 0.5887, 0.1334], ["Al", 0.7575, 0.8196, 0.0404], ["O", 0.0514, 0.1772, 0.0994], ["Al", 0.8129, 0.3951, 0.8818], ["O", 0.4849, 0.2729, 0.7669], ["Mg", 0.5549, 0.8284, 0.201], ["O", 0.2339, 0.67, 0.2225], ["Al", 0.3702, 0.1877, 0.8427], ["O", 0.7677, 0.7032, 0.6666], ["O", 0.8431, 0.5559, 0.8758], ["O", 0.3995, 0.8453, 0.9623], ["Al", 0.8494, 0.1555, 0.3863], ["O", 0.3407, 0.4189, 0.6221], ["O", 0.9251, 0.1807, 0.5217], ["Al", 0.2057, 0.3547, 0.6803], ["O", 0.7635, 0.1329, 0.8537], ["O", 0.6691, 0.3422, 0.9163], ["O", 0.0641, 0.4633, 0.3702], ["O", 0.7949, 0.961, 0.6906], ["Al", 0.326, 0.7156, 0.5977], ["Mg", 0.5926, 0.6527, 0.666], ["O", 0.4436, 0.7878, 0.3641], ["O", 0.6395, 0.694, 0.2773], ["O", 0.4464, 0.6844, 0.1464], ["Al", 0.8503, 0.6953, 0.7979], ["Mg", 0.1717, 0.5241, 0.1205], ["O", 0.5164, 0.0448, 0.6094], ["O", 0.3065, 0.0373, 0.8268], ["O", 0.4428, 0.5422, 0.3549], ["O", 0.2416, 0.7015, 0.7348], ["Al", 0.9868, 0.5681, 0.2855], ["O", 0.5423, 0.7953, 0.767], ["Mg", 0.9559, 0.1621, 0.9432], ["Mg", 0.9622, 0.3226, 0.136], ["O", 0.6091, 0.463, 0.6715], ["O", 0.3058, 0.3722, 0.4065], ["Mg", 0.3133, 0.7232, 0.0501], ["O", 0.32, 0.2782, 0.9614], ["Mg", 0.4332, 0.9387, 0.7304], ["O", 0.6912, 0.2221, 0.6664], ["Al", 0.7461, 0.8488, 0.59], ["O", 0.4502, 0.6266, 0.5696], ["Al", 0.4666, 0.417, 0.7141], ["Al", 0.1354, 0.795, 0.2276], ["Mg", 0.2649, 0.955, 0.9814], ["O", 0.1123, 0.9178, 0.8202], ["O", 0.1518, 0.0633, 0.5841], ["O", 0.2459, 0.2203, 0.7396], ["O", 0.6353, 0.7199, 0.013], ["O", 0.0152, 0.1351, 0.7809], ["O", 0.7443, 0.4687, 0.1147], ["Al", 0.3765, 0.6686, 0.2852], ["Al", 0.8164, 0.6282, 0.5013], ["O", 0.0032, 0.5078, 0.1416], ["O", 0.5159, 0.1229, 0.9148], ["Al", 0.642, 0.3484, 0.0835], ["Mg", 0.8627, 0.142, 0.6939], ["O", 0.8281, 0.8199, 0.8884], ["O", 0.7261, 0.8986, 0.1792], ["O", 0.5072, 0.4312, 0.0901], ["Mg", 0.0941, 0.0733, 0.2402], ["Mg", 0.0833, 0.6508, 0.4905], ["O", 0.8396, 0.7933, 0.4639], ["Al", 0.1732, 0.354, 0.336], ["Al", 0.1576, 0.0751, 0.7498], ["Al", 0.1094, 0.7955, 0.7197], ["O", 0.1309, 0.2023, 0.366], ["O", 0.1462, 0.8324, 0.0721], ["O", 0.8758, 0.7362, 0.1038], ["O", 0.1504, 0.4711, 0.7711], ["Mg", 0.6, 0.4325, 0.4511], ["O", 0.1383, 0.9194, 0.3259], ["O", 0.6983, 0.1231, 0.4201], ["Al", 0.7325, 0.3733, 0.6382], ["Mg", 0.3735, 0.2095, 0.4379], ["O", 0.8676, 0.2735, 0.2795], ["Al", 0.5789, 0.0623, 0.0428], ["Mg", 0.7992, 0.7568, 0.2754], ["O", 0.6508, 0.9392, 0.9578], ["O", 0.8579, 0.3783, 0.7266], ["O", 0.8888, 0.9991, 0.9973], ["Mg", 0.9888, 0.5127, 0.737], ["O", 0.6127, 0.3729, 0.2821], ["O", 0.0031, 0.6945, 0.7777], ["O", 0.0289, 0.7169, 0.3203], ["O", 0.7741, 0.3903, 0.4882], ["O", 0.0926, 0.8155, 0.562], ["O", 0.9465, 0.5641, 0.5654], ["O", 0.2542, 0.5738, 0.9802], ["O", 0.9213, 0.0298, 0.3131], ["Al", 0.6047, 0.1571, 0.5517], ["Al", 0.5447, 0.8102, 0.9212], ["Al", 0.0806, 0.1821, 0.5187], ["O", 0.5234, 0.2741, 0.4902], ["Mg", 0.4728, 0.928, 0.4825], ["O", 0.2584, 0.0609, 0.1374], ["O", 0.0986, 0.3302, 0.5733], ["O", 0.6589, 0.1821, 0.1182], ["O", 0.3596, 0.032, 0.3919], ["O", 0.6125, 0.8277, 0.516], ["O", 0.2243, 0.3757, 0.186], ["O", 0.6633, 0.5972, 0.4908], ["Al", 0.624, 0.2109, 0.8275], ["Al", 0.2599, 0.5702, 0.8223], ["O", 0.913, 0.3316, 0.9729], ["Mg", 0.9878, 0.8822, 0.4231], ["Al", 0.5687, 0.7002, 0.4226], ["Mg", 0.0032, 0.8616, 0.9647], ["Mg", 0.2269, 0.9417, 0.4817], ["Mg", 0.8705, 0.57, 0.0511], ["Mg", 0.7731, 0.4219, 0.2924], ["Mg", 0.3872, 0.4351, 0.9753], ["Mg", 0.95, 0.3931, 0.5021], ["O", 0.4973, 0.9918, 0.1612]]}, "run_times": ["r²SCAN and HSE06 on the channel's crystal in our DFT code (8 atoms): 44 s on 16 vCPUs (Intel Xeon).", "melt, quench and vibrations of the glass with PET-MAD, 6 runs (126 atoms): 1,269 to 2,663 s each on 4 vCPUs (AMD EPYC, Intel Xeon).", "r²SCAN relaxation of the glass in our DFT code, 6 runs (126 atoms): 90 to 244 s each on 16 vCPUs (AMD EPYC, Intel Xeon).", "levels of the glass in our DFT code, once with HSE06 and twice with dielectric-dependent PBE0, 6 runs (126 atoms): 185 to 324 s each on 16 vCPUs (AMD EPYC).", "melt and quench of the insulator on the channel with PET-MAD, 10 runs (257 atoms): 629 to 1,171 s each on 16 vCPUs (AMD EPYC, Intel Xeon).", "r²SCAN relaxation of the stack in our DFT code, 10 runs (257 atoms): 228 to 508 s each on 16 vCPUs (AMD EPYC, Intel Xeon)."]}